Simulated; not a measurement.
{"formula": "Eu3SbO6", "space_group": "R-3", "property": "Mössbauer parameters", "of": {"nucleus": "151Eu"}, "method": {"name": "r²SCAN", "program": "dft", "known_error": "In our tests its isomer shifts missed 26 measured ones by 1.3 mm/s on average, of a range of 14."}, "notes": ["The parameters are for atoms at rest. Velocities are for the γ ray of 21.54 keV. The coupling is eQVzz, for the ground level's tabulated quadrupole moment Q of +903 mb (Stone, IAEA, INDC(NDS)-0833, 2021).", "The isomer shift is against EuF₃, from the density at the nucleus by a straight line that is fitted to the measured shifts of 26 sites. It spreads the shifts of Eu(II) about half as widely again as they are measured. For Eu(III) it has held only in oxides and a fluoride. Beside Cl and Br, r²SCAN left that ion partly divalent, and its shift 4 mm/s too low. We haven't compared this nucleus's calculated couplings with measured ones.", "Spin–orbit coupling is left out, which can move the gradients at and beside Eu and Sb. In our tests it moved some heavy elements' by next to nothing, and Bi's in Bi₂Se₃ by over half.", "The gradients are those of the magnetic state, whose order, uneven filling of the orbitals or slight distortion can give a site a gradient or an asymmetry that the structure's symmetry forbids.", "In a metal, Eu that is really trivalent or of intermediate valence can come out too nearly divalent, with a shift that is several mm/s too low.", "The remaining notes are on the crystal's structure and ground state.", "r²SCAN can make the volume of a compound of divalent Eu 5% too small.", "r²SCAN can choose the wrong magnetic order in a metal."], "caution": "The crystal's structure or ground state is in some doubt; see the notes after the results.", "values": {"sites": {"Eu": {"isomer_shift_mm_per_s": -7.5, "quadrupole_coupling_mm_per_s": null}}}, "structure": {"cell": {"a": 9.769, "c": 11.374}, "sites": [["Eu", "18f", 0.0379, 0.268, 0.2084], ["Sb", "3a", 0, 0, 0], ["Sb", "3b", 0, 0, 0.5], ["O", "18f", 0.0257, 0.1757, 0.8944], ["O", "18f", 0.0288, 0.1879, 0.4058]], "relaxed_in": "r²SCAN", "starting_structure": "a guess, made by putting other elements into another crystal's structure, and relaxing or resizing it with learned potentials"}, "ground_state": {"method": "r²SCAN", "program": "dft", "energy_above_hull_meV_per_atom": 2, "magnetic_order": "ferromagnetic"}, "notes_on_the_results": {"notes": ["At Eu the calculation gives a quadrupole coupling eQVzz of −10.81 mm/s, from Vzz = −8.60 at 84° to its shortest bond (to O) and η = 0.25, with Vzz in 10²¹ V/m².", "No quadrupole coupling is given as a value, since the f shell isn't half full, and this calculation can't be relied on for which of its orbitals are filled.", "No hyperfine field is given, since in our tests at Eu and Gd its contact part was 3 to 8 times the whole measured field.", "The remaining notes are on the crystal's structure and ground state.", "r²SCAN puts europium's filled 4f states too high, which often closes a gap, and then makes its magnetic order unreliable. In that functional the crystal's electrons nearly fill whole bands, so the real one may well be a semiconductor."]}, "run_times": {"this_property": ["r²SCAN single point with electric field gradients, 2 runs (20 atoms, spin-polarised): 98 s (275 k-points) and 4.0 min (648 k-points) on 16 vCPUs (Intel Xeon)."]}}